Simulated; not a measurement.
{"formula": "Cs2KRhF6", "space_group": "Fm-3m", "property": "orbital make-up of the electronic states", "method": {"name": "r²SCAN, with Löwdin's projections of the states", "program": "our DFT code", "known_error": "In our tests on 61 crystals, our DFT code and VASP agreed within 0.05 eV on a centre and 1 point on a share nine times in ten, but another choice of orbitals often changes a share by 10 to 60% of itself, and typically moves a centre by 0.1 eV, or by 0.3 for an early metal's d and 0.7 for a metal's p."}, "notes": ["Our DFT code projects the states on free atoms' orbitals, made orthogonal by Löwdin's method, and our own script averages over energy, so counts and shares are approximate.", "A shell's centre is the mean energy of the middle 80% of its filled states, over all its element's atoms, and its marks are the means around their 10% and 90% points. Its count includes its share of the bonds, so a formally empty shell has one too.", "What a shell has below the lowest energy that is counted, as in the 2s bands of N, O and F, is left out, so its count can be short.", "Energies are from the valence-band top, and states are counted down to −12 eV, or −17 for Cs 5p and K 3p. A shell may have gaps between its marks, so its centre is a mean and needn't be a level. Weight in a distant band can pull a mark far out, and the centre too.", "The shares of the highest filled and the lowest empty state are means over any states that are degenerate with them. Those within 0.3 eV can differ, since a flatter band nearby can outweigh that state.", "The rest of the states lies in shells that aren't named, such as most elements' outer s, or in no orbital, as between the atoms. Most metals' empty p shells aren't projected on, so their neighbours' counts and shares take in part of that weight.", "The empty d shell of Cs isn't projected on, so the other atoms' shares take in part of that weight.", "These states are calculated without spin–orbit coupling, which would split Cs 5p.", "The remaining notes are on the crystal's structure and ground state.", "In our tests on compounds of Rh, Ir, Pd, Pt or Au with oxygen or a halogen, the gap in r²SCAN was typically 30 to 50% narrower than HSE06's, which may itself be too wide."], "structure": {"cell": {"a": 9.062}, "sites": [["Cs", "8c", 0.25, 0.25, 0.25], ["K", "4a", 0, 0, 0], ["Rh", "4b", 0.5, 0.5, 0.5], ["F", "24e", 0.2804, 0, 0]], "relaxed_in": "r²SCAN", "starting_structure": "a calculated one from the Materials Project"}, "values": {"filled_shells": {"Cs 5p": {"electrons_per_atom": 5.9, "centre_eV": -7.16, "lower_mark_eV": -7.4, "upper_mark_eV": -6.1}, "K 3p": {"electrons_per_atom": 6.0, "centre_eV": -12.17, "lower_mark_eV": -12.2, "upper_mark_eV": -12.1}, "Rh 4d": {"electrons_per_atom": 7.1, "centre_eV": -1.73, "lower_mark_eV": -5.7, "upper_mark_eV": 0.0}, "F 2p": {"electrons_per_atom": 5.7, "centre_eV": -3.91, "lower_mark_eV": -5.5, "upper_mark_eV": -2.7}}, "shares_within_0.3_eV_of_the_valence_band_top_percent": {"Rh 4d": 74, "F 2p": 25, "the rest": 2}, "shares_within_0.3_eV_of_the_conduction_band_bottom_percent": {"Rh 4d": 66, "F 2p": 28, "the rest": 6}, "shares_of_the_highest_filled_state_percent": {"Rh 4d": 73, "F 2p": 26, "the rest": 1}, "shares_of_the_lowest_empty_state_percent": {"Rh 4d": 66, "F 2p": 24, "the rest": 9}}, "ground_state": {"method": "r²SCAN", "program": "our DFT code", "energy_above_hull_meV_per_atom": 0, "magnetic_order": "none"}, "notes_on_the_results": {"notes": ["The highest energy at which Cs 5p holds most of the states is −6.84 eV, and the next band begins 1.00 eV above that. The highest energy at which K 3p holds most of the states is −12.14 eV, and the next band begins 4.50 eV above that."]}, "run_times": {"this_property": ["Our DFT code, r²SCAN single point with density of states (10 atoms, 5×5×5 k-mesh, 11×11×11 k-mesh for the density of states): 5 s on 16 vCPUs (AMD EPYC)."]}}